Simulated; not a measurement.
{"formula": "K2PbCuCl6", "space_group": "P2_1/c", "property": "relaxed structure and formation energy", "method": {"name": "r²SCAN+U+rVV10 (U = 3 eV on Cu)", "program": "dft", "known_error": "On oxides, oxysalts and halides of mono- and divalent Cu in our tests, each left out of the fit of its elements' energies, it missed measured formation enthalpies by 0.02 eV per atom on average. Its competing phases and elements may have used any of our builds. Put on one zero, their energies agreed within 0.13 meV per atom in nine of ten, but about one magnetic run in fifty ended in another state."}, "notes": ["A learned potential took the relaxation's first steps, and DFT finished it. No distortion of lower symmetry was looked for, except any that an order of spins or orbitals brings, so the crystal may be unstable against one.", "The values with spin–orbit coupling rest on a further run, with no atom moved and the spins started along c. All the others leave it out. In our tests on four compounds of Pb, formation energies lay 0.12 eV per atom below measured enthalpies on average without the coupling, and 0.03 below with it.", "The hull is built from a list of measured and predicted phases of these elements, in the same method. Most of those were relaxed by a learned potential and then loosely by DFT, which in a few left the potential's cell as it was.", "The energies of the metals with a U, and of O₂, F₂ and Cl₂, each have a shift that is fitted to measured formation enthalpies.", "A label such as Cl1 counts that element's sites, in the structure's order.", "The formation energy is relative to bcc K, fcc Pb, Cu's fitted energy and Cl₂'s fitted energy.", "Our list of phases has no other structure of this formula, so none was compared.", "Its gap is called direct or indirect in the zone of the magnetic cell, which is twice as large as the crystal's primitive cell and folds its bands.", "In our tests on five chlorides and bromides, the gap in r²SCAN with a U was up to 1.5 eV too narrow.", "r²SCAN+U+rVV10 can choose the wrong magnetic order, or give one to a crystal that really has none.", "Where Cu is beyond divalent, the gap and the moments can be false: r²SCAN with a U gave both to LaCuO₃, whose films are paramagnetic metals (Wang et al., arXiv:2504.07369, 2025)."], "caution": "Some of these results are doubtful; see the notes after them.", "values": {"formation_energy_eV_per_atom": -1.508, "energy_above_hull_meV_per_atom": 50, "band_gap_eV": 0.56, "gap_is_direct": false, "least_direct_gap_eV": 0.6, "density_g_per_cm3": 3.54, "volume_Å3_per_atom": 26.33, "magnetic_order": "antiferromagnetic", "kind_of_order_is_decided_in_this_method": true, "net_moment_μB_per_formula_unit": 0.0, "formation_energy_with_spin_orbit_eV_per_atom": -1.478, "band_gap_with_spin_orbit_eV": 0.53, "dimensions_of_bonding": 3, "is_polar": false, "nearest_neighbours_Å": {"Cu–Cl": 2.28, "Pb–Cl": 2.82, "K–Cl": 3.1}, "neighbours": {"K": "8 Cl at 3.10 to 3.50 Å [1 more Cl at 4.15 Å]", "Pb": "6 Cl (2 at 2.82 and 4 at 2.86 Å) [PbCl₆ octahedron]", "Cu": "6 Cl (2 at 2.28, 2 at 2.51 and 2 at 2.58 Å) [CuCl₆ octahedron, uneven bonds]", "Cl1": "1 Cu at 2.28 Å, 1 Pb at 2.86 Å and 2 K at 3.13 and 3.14 Å", "Cl2": "1 Cu at 2.51 Å, 1 Pb at 2.86 Å and 3 K (1 at 3.12, 1 at 3.27 and 1 at 3.40 Å)", "Cl3": "1 Cu at 2.58 Å, 1 Pb at 2.82 Å and 3 K (1 at 3.10, 1 at 3.30 and 1 at 3.50 Å)"}, "lowest_mixture_of_other_formulas": [{"formula": "KCuCl3", "space_group": "P2_1/c", "share_of_atoms": 0.5, "formation_energy_eV_per_atom": -1.373, "structure_is_from": "the Materials Project"}, {"formula": "KPb2Cl5", "space_group": "P2_1/c", "share_of_atoms": 0.32, "formation_energy_eV_per_atom": -1.618, "structure_is_from": "the Materials Project"}, {"formula": "K3PbCl5", "space_group": "Pnma", "share_of_atoms": 0.18, "formation_energy_eV_per_atom": -1.964, "structure_is_by_analogy": true}], "energy_above_that_mixture_meV_per_atom": 50}, "structure": {"cell": {"a": 7.087, "b": 7.534, "c": 12.279, "beta": 126.56}, "sites": [["K", "4e", 0.274, 0.0788, 0.7486], ["Pb", "2a", 0, 0, 0], ["Cu", "2d", 0.5, 0, 0.5], ["Cl", "4e", 0.181, 0.0229, 0.279], ["Cl", "4e", 0.2562, 0.6812, 0.0449], ["Cl", "4e", 0.3759, 0.2094, 0.0528]], "relaxed_in": "r²SCAN+U+rVV10 (U = 3 eV on Cu)", "before_relaxation": {"source": "a calculated one from the Alexandria database", "space_group": "P2_1/c", "cell": {"a": 7.241, "b": 7.453, "c": 12.526, "beta": 125.23}, "sites": [["K", "4e", 0.2675, 0.0583, 0.7513], ["Pb", "2a", 0, 0, 0], ["Cu", "2d", 0.5, 0, 0.5], ["Cl", "4e", 0.1927, 0.0158, 0.27], ["Cl", "4e", 0.2613, 0.6934, 0.0383], ["Cl", "4e", 0.3504, 0.2228, 0.0418]]}}, "notes_on_the_results": {"notes": ["Through its 6 Cl, Pb shares corners with 6 Cu. Through its 6 Cl, Cu shares corners with 6 Pb. That count leaves out K.", "Occupations of the d shells' natural orbitals, out of 1 for each spin, with U = 3 eV on Cu: Cu, majority 1.00 × 3, 0.99 × 2 and minority 1.00 × 3, 0.99, 0.45.", "The electrons with a U may settle in several states, and this is the lowest that a search found in this cell.", "Spin–orbit coupling changes the gap by at most a third, and on average narrows the direct gaps by under a third of the least one, so the bands are taken not to be inverted by it. Its band edges weren't searched for again with spin–orbit coupling, so its gap with that may be too wide."]}, "run_times": {"relaxation_and_ground_state": ["The learned potential PET-MAD, first guess at the structure, which DFT may not use (20 atoms): 17 s on 4 vCPUs (AMD EPYC).", "r²SCAN+U+rVV10 single point, 15 runs (spin-polarised): from 11 s (20 atoms, 24 k-points, light settings) to 53 s (40 atoms, 12 k-points, light settings) on 16 vCPUs (Intel Xeon), summing to 6.5 min.", "r²SCAN+U+rVV10 single point (20 atoms, 24 k-points, light settings): 16 s on 4 vCPUs (Intel Xeon).", "r²SCAN+U+rVV10 search for the lowest filling of the orbitals, 2 runs (spin-polarised, light settings): 1.8 min (40 atoms, 2 k-points) and 11 min (20 atoms, 4 k-points) on 4 vCPUs (Intel Xeon).", "r²SCAN+U+rVV10 relaxation (20 atoms, 72 k-points, spin-polarised, 6 steps): 46 s on 16 vCPUs (Intel Xeon).", "r²SCAN+U+rVV10 single point with band energies, 4 runs (40 atoms, spin-polarised): from 28 s to 83 s (both of those: 36 k-points, bands at 10 k-points) on 16 vCPUs, summing to 3.9 min.", "r²SCAN+U+rVV10+SOC single point with band energies (40 atoms, 12 k-points, bands at 14 k-points): 2.9 min on 16 vCPUs (Intel Xeon).", "Together these used 4.7 vCPU-hours."]}}